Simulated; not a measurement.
{"formula": "MnSe", "space_group": "P6_3mc", "property": "surface energy and band edges", "of": {"face": "(1 0 -1 1)", "terminations": ["Mn, with Se at 0.66 Å beneath it as cut", "Mn, with Se at 1.46 Å beneath it as cut"]}, "method": {"name": "r²SCAN on a slab", "program": "dft"}, "notes": ["The cut breaks 9.5 Mn–Se (2.53 Å) bonds per nm², for the two new faces together.", "The slab's two sides differ, so its energy and stress are their means, and any pair of numbers is in the order of the terminations.", "The slab is bare and stoichiometric. A learned potential (PET-OMat) chose its cut.", "The remaining notes are on the crystal's structure and ground state.", "r²SCAN can choose the wrong magnetic order, or give one to a crystal that really has none."], "caution": "Some of these results are doubtful; see the notes after them.", "structure": {"cell": {"a": 4.133, "c": 6.767}, "sites": [["Mn", "2b", "1/3", "2/3", 0], ["Se", "2b", "1/3", "2/3", 0.3746]], "relaxed_in": "r²SCAN", "starting_structure": "a measured one from the Crystallography Open Database", "slab": {"atoms": 48, "thickness_A": 19.0, "surface_cell": {"a": 7.94, "b": 8.24, "gamma": 74.7}}}, "values": {"mean_surface_energy_J_per_m2": null, "ionisation_energy_eV": null, "electron_affinity_eV": null}, "ground_state": {"method": "r²SCAN", "program": "dft", "energy_above_hull_meV_per_atom": 0, "magnetic_order": "antiferromagnetic"}, "notes_on_the_results": {"notes": ["As cut, the slab has an electric field inside, from a polar cut or from charge that passes between its sides, and it wasn't relaxed. Another termination of this face needn't have one. Such a field tilts a slab's levels, and makes its energy depend on its thickness. So its figures are unreliable, and none is given as a value.", "The remaining notes are on the crystal's structure and ground state.", "In its magnetic order, a distortion strains the crystal by up to 0.5%, which is averaged out in the structure that is given.", "Without a U, the gap in r²SCAN of a compound with moments on an open d shell can be several times too narrow."], "on_the_method": {"known_error": "None applies, since it gives no value."}}, "run_times": {"this_property": ["The learned potential PET-OMat, first guess at the structure, which DFT may not use (8 atoms): 9 s on 4 vCPUs (AMD EPYC).", "The learned potential PET-OMat, screening and relaxations of candidate slabs, 4 runs (at most 96 atoms): from 36 s (1 face) to 4.9 min (12 faces) on 16 vCPUs, summing to 7.2 min.", "r²SCAN relaxation in a fixed cell, 4 runs (spin-polarised, cell with vacuum): from 26 s (16 atoms, 12 k-points, 5 steps) to 57 s (40 atoms, 9 k-points, 4 steps) on 16 vCPUs (AMD EPYC), summing to 2.9 min.", "r²SCAN single point, 8 runs (spin-polarised): from 8 s (8 atoms, 54 k-points) to 96 s (24 atoms, 15 k-points, cell with vacuum) on 4 vCPUs (AMD EPYC), summing to 4.4 min.", "r²SCAN single point, 10 runs (spin-polarised): from 24 s (24 atoms, 15 k-points, cell with vacuum) to 6.8 min (48 atoms, 49 k-points, cell with vacuum) on 16 vCPUs (AMD EPYC), summing to 22 min.", "r²SCAN single point with band energies, 2 runs (spin-polarised, cell with vacuum): 85 s (24 atoms, 15 k-points, bands at 26 k-points) and 95 s (40 atoms, 9 k-points, bands at 16 k-points) on 16 vCPUs (AMD EPYC).", "r²SCAN single point with band energies (8 atoms, 45 k-points, bands at 1 k-point, spin-polarised): 10 s on 4 vCPUs (AMD EPYC).", "HSE06 single point with band energies (8 atoms, 45 k-points, bands at 4 k-points, spin-polarised): 29 s on 16 vCPUs (AMD EPYC).", "HSE06 single point, 2 runs (spin-polarised, cell with vacuum): 6.3 min (16 atoms, 6 k-points) and 21 min (24 atoms, 4 k-points) on 16 vCPUs (AMD EPYC).", "Together these used 17 vCPU-hours.", "These runs were for 5 cuts of its faces together."]}}